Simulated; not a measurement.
{"formula": "KTl2AuO2", "space_group": "Pnnm", "property": "relaxed structure and formation energy", "method": {"name": "r²SCAN+rVV10", "program": "our DFT code"}, "notes": ["A learned potential took the relaxation's first steps, and DFT finished it. No distortion of lower symmetry was looked for, except any that an order of spins or orbitals brings, so the crystal may be unstable against one.", "The values with spin–orbit coupling rest on a further run, with no atom moved. All the others leave it out. In our tests on six compounds, our DFT code and VASP differed by 0.01 eV per atom on average in the coupling's effect on the formation energy.", "The hull is built from a list of measured and predicted phases of these elements, in the same method. Most of those were relaxed by a learned potential and then loosely by DFT, which in a few left the potential's cell as it was.", "In our tests the cohesive energies of 22 transition metals missed by 0.4 eV per atom on average, and a compound carries its elements' errors in proportion.", "Without spin–orbit coupling, which lowers free atoms of Tl, Pb, Bi and Po, the cohesive energy is too high.", "The formation energy is relative to bcc K, hcp Tl, fcc Au and O₂ molecules.", "Our list of phases has no other structure of this formula, so none was compared.", "With spin–orbit coupling a gap in r²SCAN+rVV10 is usually too narrow, so it needn't be nearer the real one than the gap without."], "caution": "Some of these results are doubtful; see the notes after them.", "structure": {"cell": {"a": 6.532, "b": 11.724, "c": 3.491}, "sites": [["K", "2a", 0, 0, 0], ["Tl", "4g", 0.3368, 0.231, 0], ["Au", "2c", 0, 0.5, 0], ["O", "4g", 0.2478, 0.6024, 0]], "relaxed_in": "r²SCAN+rVV10", "before_relaxation": {"source": "a calculated one, made by putting other elements into a structure from the Materials Project or the Crystallography Open Database and relaxing it with the learned potential PET-OMat", "space_group": "Pnnm", "cell": {"a": 6.862, "b": 12.577, "c": 3.593}, "sites": [["K", "2a", 0, 0, 0], ["Tl", "4g", 0.3536, 0.2082, 0], ["Au", "2c", 0, 0.5, 0], ["O", "4g", 0.2466, 0.5893, 0]]}}, "values": {"formation_energy_eV_per_atom": -0.772, "energy_above_hull_meV_per_atom": 96, "cohesive_energy_eV_per_atom": 3.3, "band_gap_eV": 0.63, "gap_is_direct": false, "least_direct_gap_eV": 0.78, "density_g_per_cm3": 8.41, "volume_Å3_per_atom": 22.28, "magnetic_order": "none", "formation_energy_with_spin_orbit_eV_per_atom": -0.735, "band_gap_with_spin_orbit_eV": 0.48, "least_direct_gap_with_spin_orbit_eV": 0.65, "dimensions_of_bonding": 3, "is_polar": false, "nearest_neighbours_Å": {"Au–O": 2.02, "Tl–O": 2.37, "K–O": 2.68}, "neighbours": {"K": "4 O at 2.68 Å [KO₄ square, angles 81 to 99°]", "Tl": "2 O at 2.37 Å (95° apart) [1 more O at 3.34 Å]", "Au": "2 O at 2.02 Å (180° apart)", "O": "1 Au at 2.02 Å, 2 Tl at 2.37 Å and 2 K at 2.68 Å [OAuTl₂K₂ square pyramid]"}, "shortest_distances_of_other_pairs_Å": {"Tl–Au": 3.39, "K–Tl": 3.49, "K–K": 3.49, "Tl–Tl": 3.49, "Au–Au": 3.49, "K–Au": 3.7}, "lowest_mixture_of_other_formulas": [{"formula": "K2Tl12O7", "space_group": "P-3", "share_of_atoms": 0.35, "formation_energy_eV_per_atom": -0.809, "structure_is_by_analogy": true}, {"formula": "KTlO2", "space_group": "R-3m", "share_of_atoms": 0.333, "formation_energy_eV_per_atom": -1.246, "structure_is_from": "the Materials Project"}, {"formula": "Au", "share_of_atoms": 0.167}, {"formula": "KTlO", "space_group": "C2/m", "share_of_atoms": 0.15, "formation_energy_eV_per_atom": -1.128, "structure_is_from": "the Materials Project"}], "energy_above_that_mixture_meV_per_atom": 96}, "notes_on_the_results": {"notes": ["With a gap as narrow as this crystal's, r²SCAN+rVV10 can put the wrong valley lowest, as it does in Ge.", "The strongest bonds, judged by their lengths, form a three-dimensional network only if contacts that aren't among the listed neighbours are counted too, of which the shortest is K–Tl at 3.76 Å.", "No moments survive from a start with parallel spins.", "The band gap is indirect, from the zone-boundary point k = (0.5, 0, 0.5) to Γ. The least direct gap lies at Γ. Here k is in the reciprocal axes of the conventional cell.", "Spin–orbit coupling changes the gap by at most a third, and on average narrows the direct gaps by under a third of the least one, so the bands are taken not to be inverted by it.", "In our tests on compounds of Rh, Ir, Pd, Pt or Au with oxygen or a halogen, so narrow a gap in r²SCAN+rVV10 was typically 45 to 65% narrower than HSE06's, which may itself be too wide."], "on_the_method": {"known_error": "On compounds with a large volume per atom in our tests, it missed measured formation enthalpies by 0.06 eV per atom and volumes by 1.7% on average. Its competing phases and elements may have used any of our builds. Put on one zero, their energies agreed within 0.13 meV per atom in nine of ten, but about one magnetic run in fifty ended in another state."}}, "run_times": {"relaxation_and_ground_state": ["Our DFT code, r²SCAN+rVV10 single point, 4 runs (12 atoms): from 16 s (48 k-points) to 44 s (192 k-points) on 4 vCPUs (Intel Xeon), summing to 1.9 min.", "Our DFT code, r²SCAN+rVV10 relaxation, 2 runs (12 atoms): 9 s (72 k-points, 3 steps) and 10 s (64 k-points, 9 steps) on 16 vCPUs.", "Our DFT code, r²SCAN+rVV10 single point with band energies (12 atoms, 84 k-points, bands at 115 k-points): 15 s on 16 vCPUs (Intel Xeon).", "Our DFT code, r²SCAN+rVV10 single point with band energies (12 atoms, 84 k-points, bands at 18 k-points): 29 s on 4 vCPUs (Intel Xeon).", "Our DFT code, r²SCAN+rVV10+SOC single point with band energies, 2 runs (12 atoms, 48 k-points): 14 s (with a search for the band edges over many further k-points) and 18 s (bands at 13 k-points) on 16 vCPUs (Intel Xeon).", "Together these used 27 vCPU-minutes."]}}